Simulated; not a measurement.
{"formula": "Mg14GaSi", "space_group": "Amm2", "property": "optical response and colour of a metal", "method": {"name": "r²SCAN", "program": "dft", "known_error": "In our tests on 21 metals, its reflectance near 633 nm missed the measured one by 4 percentage points in the median, but by 19 to 28 in copper, TiN and AuAl₂, and in an earlier test by 38 in VN."}, "notes": ["The spectrum is that of independent particles, without local fields or spin–orbit coupling. The free electrons' damping isn't calculated, but taken as 0.1 eV. The transitions between bands are smeared by 0.1 eV, and their lifetimes, which would smooth peaks and dips, are left out.", "A reflectance is a flat surface's at normal incidence, and the colour is that of its mirror reflection in daylight. They and ε are means over polarisations. The film is free-standing and has that mean ε, and the sunlight is AM1.5G. The sphere is far smaller than the wavelength, and a value for a range is a mean over photon energy.", "The lowest plasmon is taken as the first energy at which ε₁ rises through zero with an ε₂ under 2, or under 5 if that zero is sharp. The strongest peak of energy loss can lie far higher. Over 8 eV ε₁ often grazes zero, so the plasmon can be many eV wide, and another zero could have counted. Its energy hasn't been tested against measurement."], "caution": "The crystal's structure or ground state is in some doubt; see the notes after the results.", "structure": {"cell": {"a": 10.016, "b": 6.345, "c": 10.749}, "sites": [["Mg", "2a", 0, 0, 0], ["Mg", "2a", 0, 0, 0.4996], ["Mg", "4c", 0.2507, 0, 0.6701], ["Mg", "4c", 0.2531, 0, 0.1697], ["Mg", "4d", 0, 0.2492, 0.2534], ["Mg", "4e", 0.5, 0.2494, 0.7426], ["Mg", "8f", 0.2674, 0.2485, 0.9234], ["Ga", "2b", 0.5, 0, 0.5036], ["Si", "2b", 0.5, 0, 0.0074]], "relaxed_in": "r²SCAN", "starting_structure": "a calculated one from the Alexandria database"}, "values": {"unscreened_plasma_energy_of_free_electrons_eV": 5.16, "least_unscreened_plasma_energy_over_polarisations_eV": 4.78, "polarisation_of_plasmon_and_onset": "along a", "lowest_plasmon_eV": 11.74, "interband_onset_eV": null, "reflectance_percent": {"450 nm": 87, "550 nm": 86, "633 nm": 86, "650 nm": 86}, "permittivity_at_633_nm": {"ε1": -32, "ε2": 16}, "interband_ε2": {"0.5 eV": 199, "0.75 eV": 146, "1 eV": 79, "1.25 eV": 49, "1.5 eV": 30, "2 eV": 15, "3 eV": 4.3, "5 eV": 0.86}, "plasmonic_quality_−ε1/ε2_at_633_nm": 2.0, "colour_CIELAB": {"L*": 94, "a*": 0, "b*": 0, "C*": 0}, "sunlight_absorbed_by_an_opaque_piece_percent": 13, "daylight_through_a_10_nm_film_percent": 19, "width_of_hyperbolic_range_eV": 0.0, "absorption_of_a_small_sphere_in_water_um2_per_um3": {"400 to 700 nm": 5.8, "700 to 1350 nm": 1.3}, "mean_interband_ε2_from_800_to_2500_nm": 94}, "ground_state": {"method": "r²SCAN", "program": "dft", "energy_above_hull_meV_per_atom": 90, "magnetic_order": "none"}, "notes_on_the_results": {"notes": ["The free electrons' plasma energy is 5.16 eV (5.4 along a, 4.8 along b and 5.3 along c). The plasmon is given for light polarised along a, where the crystal conducts best. With the transitions between bands, the lowest plasmon lies at 11.74 eV, where that polarisation's ε₁ rises through zero and ε₂, with the free electrons' part, is 0.07.", "For light polarised along a, the ε₂ of the transitions between bands is already over 1 at 0.3 eV, the lowest energy that is looked at, so no onset is given. A clear window, in which it stays under 1 just above the plasmon, is looked for only where the plasmon lies under 5 eV.", "The absorption of a small sphere of it in water has no strong, clear peak between 0.5 and 5 eV, but rises to 208 μm² per μm³ by 5 eV. The sphere's plasmon needs ε₁ near −3.5 and a small ε₂.", "The remaining notes are on the crystal's structure and ground state.", "Another structure of this formula, one from the Materials Project in space group P-6m2, lies 7 meV per atom below the crystal."]}, "run_times": {"this_property": ["r²SCAN single point with independent-particle optics (16 atoms, 180 k-points, 181 bands, k·p interpolation between the k-points): 6.1 min on 4 vCPUs (Intel Xeon)."]}}